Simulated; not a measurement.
{"material": "amorphous Zr₀.₈Si₀.₂O₂ on 4H-SiC", "family": "amorphous insulators on GaN and silicon carbide", "design": {"channel": "4H-SiC", "host": "Zr", "guest": "Si", "share": 0.2, "nitrogen": 0}, "what": "one periodic stack of amorphous Zr₀.₈Si₀.₂O₂ and 4H-SiC(0001), with two interfaces", "formula": "Zr24C120H24O72Si126", "method": "Quenched from the melt with the learned potential PET-MAD, and partly relaxed in r²SCAN with the channel's inner planes held. The barriers use this stack's line-up, HSE06 edges for the channel, and dielectric-dependent PBE0 edges for the vibrating glass. The channel is two mirrored halves, whose backs are capped with hydrogen and face each other across a gap.", "check_against_measurements": {"summary": "Barriers for holes were compared with 18 photoemission values from three groups, mostly of simple oxides on GaN. A change of insulator within one group's values was 0.63 eV off, against 1.03 eV for predicting no change, but among the metal oxides alone it was hardly better than predicting no change. Barriers for electrons failed the same check (1.6 eV off, no better than no change), and oxynitrides, the interface's own dipole and the other properties are unchecked.", "properties": {"barrier for holes": {"bar": "missed, with an error in a change of 0.63 eV, where 0.5 was allowed and predicting no change gives 1.03", "least_change_taken_as_resolved": "0.65 eV"}}, "failed": {"barrier for electrons": "an error in a change of 1.63 eV, against a bar of 0.50 and 1.60 for predicting no change"}}, "known_limit": "Against 12 measured cases on GaN and SiC, ten of this method's conduction edges were within about 0.8 eV, as often high as low. MgO's was about 3 eV too low, and that of an oxide of Al and Ti 1.5 eV too high. So a change in the barrier for electrons between insulators was no better than predicting none.", "caveats": ["By our own rule, a cell is partly crystallised if its cations' strongest Bragg peak is over half a perfect crystal's. Glassy ones have 0.15 to 0.4 of it, and some lie between.", "The hybrid's gaps of these glasses can miss those of real films by about 2 eV either way. Silica's is 9.9 eV against a measured 8.9 (Afanas'ev and Stesmans, 2000), and MgO's barriers on GaN are 2.3 eV for holes and 0.1 for electrons, against a measured 1.2 and 2.8 (Supardan and colleagues, 2019)."], "quench_ps": 13.8, "partly_crystallised": false, "strongest_bragg_peak_of_the_cations": 0.278, "barriers_ev": {"electrons": 0.475, "holes": 2.49}, "r2scan_gap_at_one_k_point_ev": 2.452, "largest_force_left_ev_angstrom": 0.989, "structure_from_learned_potential": {"lattice_angstrom": [[9.228, 5.328, 0.0], [-9.228, 5.328, 0.0], [0.0, 0.0, 43.629]], "sites_fractional": [["Si", 0.9973, 0.5011, 0.6291], ["Si", 0.1683, 0.8363, 0.6272], ["Si", 0.9892, 0.9926, 0.6311], ["Si", 0.1627, 0.3328, 0.6287], ["Si", 0.3306, 0.6688, 0.6282], ["Si", 0.3245, 0.1654, 0.6269], ["Si", 0.4967, 0.4982, 0.6276], ["Si", 0.664, 0.8357, 0.628], ["Si", 0.4969, 0.0026, 0.6275], ["Si", 0.6632, 0.3357, 0.6279], ["Si", 0.8313, 0.6663, 0.6274], ["Si", 0.826, 0.1631, 0.6305], ["C", 0.1639, 0.6669, 0.6135], ["C", 0.332, 0.0024, 0.6129], ["C", 0.157, 0.1629, 0.6144], ["C", 0.3311, 0.5009, 0.6143], ["C", 0.4977, 0.8353, 0.614], ["C", 0.4952, 0.3319, 0.6132], ["C", 0.6636, 0.6672, 0.6139], ["C", 0.8301, 0.0005, 0.6142], ["C", 0.6643, 0.1689, 0.6143], ["C", 0.8311, 0.4998, 0.6138], ["C", 0.9989, 0.8333, 0.6143], ["C", 0.9946, 0.332, 0.6155], ["Si", 0.1659, 0.6665, 0.5704], ["Si", 0.3332, 0.0004, 0.57], ["Si", 0.164, 0.1654, 0.5709], ["Si", 0.333, 0.5001, 0.5707], ["Si", 0.4997, 0.8337, 0.5705], ["Si", 0.4992, 0.3329, 0.5702], ["Si", 0.6661, 0.6669, 0.5705], ["Si", 0.8334, 0.0005, 0.5709], ["Si", 0.6666, 0.1672, 0.5708], ["Si", 0.8333, 0.4999, 0.5705], ["Si", 0.9999, 0.8337, 0.5707], ["Si", 0.9986, 0.3327, 0.5713], ["C", 0.1667, 0.5, 0.5561], ["C", 0.3333, 0.8333, 0.5561], ["C", 0.1667, 1.0, 0.5561], ["C", 0.3333, 0.3333, 0.5561], ["C", 0.5, 0.6667, 0.5561], ["C", 0.5, 0.1667, 0.5561], ["C", 0.6667, 0.5, 0.5561], ["C", 0.8333, 0.8333, 0.5561], ["C", 0.6667, 1.0, 0.5561], ["C", 0.8333, 0.3333, 0.5561], ["C", 0.0, 0.6667, 0.5561], ["C", 0.0, 0.1667, 0.5561], ["Si", 0.1667, 0.5, 0.5127], ["Si", 0.3333, 0.8333, 0.5127], ["Si", 0.1667, 1.0, 0.5127], ["Si", 0.3333, 0.3333, 0.5127], ["Si", 0.5, 0.6667, 0.5127], ["Si", 0.5, 0.1667, 0.5127], ["Si", 0.6667, 0.5, 0.5127], ["Si", 0.8333, 0.8333, 0.5127], ["Si", 0.6667, 1.0, 0.5127], ["Si", 0.8333, 0.3333, 0.5127], ["Si", 0.0, 0.6667, 0.5127], ["Si", 0.0, 0.1667, 0.5127], ["C", 0.1667, 0.6667, 0.4982], ["C", 0.3333, 0.0, 0.4982], ["C", 0.1667, 0.1667, 0.4982], ["C", 0.3333, 0.5, 0.4982], ["C", 0.5, 0.8333, 0.4982], ["C", 0.5, 0.3333, 0.4982], ["C", 0.6667, 0.6667, 0.4982], ["C", 0.8333, 0.0, 0.4982], ["C", 0.6667, 0.1667, 0.4982], ["C", 0.8333, 0.5, 0.4982], ["C", 0.0, 0.8333, 0.4982], ["C", 0.0, 0.3333, 0.4982], ["Si", 0.1667, 0.6667, 0.455], ["Si", 0.3333, 0.0, 0.455], ["Si", 0.1667, 0.1667, 0.455], ["Si", 0.3333, 0.5, 0.455], ["Si", 0.5, 0.8333, 0.455], ["Si", 0.5, 0.3333, 0.455], ["Si", 0.6667, 0.6667, 0.455], ["Si", 0.8333, 0.0, 0.455], ["Si", 0.6667, 0.1667, 0.455], ["Si", 0.8333, 0.5, 0.455], ["Si", 0.0, 0.8333, 0.455], ["Si", 0.0, 0.3333, 0.455], ["C", 1.0, 0.5, 0.4407], ["C", 0.1667, 0.8333, 0.4407], ["C", 0.0, 0.0, 0.4407], ["C", 0.1667, 0.3333, 0.4407], ["C", 0.3333, 0.6667, 0.4407], ["C", 0.3333, 0.1667, 0.4407], ["C", 0.5, 0.5, 0.4407], ["C", 0.6667, 0.8333, 0.4407], ["C", 0.5, 1.0, 0.4407], ["C", 0.6667, 0.3333, 0.4407], ["C", 0.8333, 0.6667, 0.4407], ["C", 0.8333, 0.1667, 0.4407], ["Si", 1.0, 0.5, 0.3973], ["Si", 0.1667, 0.8333, 0.3973], ["Si", 0.0, 0.0, 0.3973], ["Si", 0.1667, 0.3333, 0.3973], ["Si", 0.3333, 0.6667, 0.3973], ["Si", 0.3333, 0.1667, 0.3973], ["Si", 0.5, 0.5, 0.3973], ["Si", 0.6667, 0.8333, 0.3973], ["Si", 0.5, 1.0, 0.3973], ["Si", 0.6667, 0.3333, 0.3973], ["Si", 0.8333, 0.6667, 0.3973], ["Si", 0.8333, 0.1667, 0.3973], ["C", 0.1667, 0.6667, 0.3828], ["C", 0.3333, 0.0, 0.3828], ["C", 0.1667, 0.1667, 0.3828], ["C", 0.3333, 0.5, 0.3828], ["C", 0.5, 0.8333, 0.3828], ["C", 0.5, 0.3333, 0.3828], ["C", 0.6667, 0.6667, 0.3828], ["C", 0.8333, 0.0, 0.3828], ["C", 0.6667, 0.1667, 0.3828], ["C", 0.8333, 0.5, 0.3828], ["C", 0.0, 0.8333, 0.3828], ["C", 0.0, 0.3333, 0.3828], ["H", 0.1667, 0.6667, 0.3583], ["H", 0.3333, 0.0, 0.3583], ["H", 0.1667, 0.1667, 0.3583], ["H", 0.3333, 0.5, 0.3583], ["H", 0.5, 0.8333, 0.3583], ["H", 0.5, 0.3333, 0.3583], ["H", 0.6667, 0.6667, 0.3583], ["H", 0.8333, 0.0, 0.3583], ["H", 0.6667, 0.1667, 0.3583], ["H", 0.8333, 0.5, 0.3583], ["H", 0.0, 0.8333, 0.3583], ["H", 0.0, 0.3333, 0.3583], ["Si", 0.0035, 0.5019, 0.9998], ["Si", 0.1723, 0.8349, 0.9981], ["Si", 0.0092, 0.0065, 0.0004], ["Si", 0.1699, 0.3348, 0.0004], ["Si", 0.3363, 0.6706, 0.9982], ["Si", 0.3413, 0.1727, 0.0006], ["Si", 0.5021, 0.5053, 0.0019], ["Si", 0.6768, 0.8376, 0.0001], ["Si", 0.5062, 0.0014, 0.9987], ["Si", 0.6707, 0.339, 0.9996], ["Si", 0.8361, 0.6668, 0.0011], ["Si", 0.8374, 0.173, 0.0005], ["C", 0.17, 0.6692, 0.0138], ["C", 0.339, 0.0021, 0.0131], ["C", 0.1729, 0.1699, 0.0151], ["C", 0.3342, 0.5039, 0.0142], ["C", 0.5063, 0.8356, 0.0133], ["C", 0.5055, 0.3385, 0.015], ["C", 0.6715, 0.6707, 0.0151], ["C", 0.8405, 0.0059, 0.0142], ["C", 0.6682, 0.1698, 0.0137], ["C", 0.8367, 0.5017, 0.0147], ["C", 0.0049, 0.8361, 0.0134], ["C", 0.0038, 0.336, 0.0146], ["Si", 0.1673, 0.6672, 0.0571], ["Si", 0.3344, 0.0, 0.0571], ["Si", 0.1675, 0.167, 0.058], ["Si", 0.3329, 0.5009, 0.0576], ["Si", 0.5009, 0.8335, 0.0571], ["Si", 0.501, 0.334, 0.0579], ["Si", 0.6675, 0.6676, 0.0581], ["Si", 0.8346, 0.0011, 0.0577], ["Si", 0.6664, 0.167, 0.0574], ["Si", 0.8338, 0.5001, 0.0578], ["Si", 0.0013, 0.8338, 0.0573], ["Si", 0.0006, 0.3338, 0.0577], ["C", 0.1667, 0.5, 0.072], ["C", 0.3333, 0.8333, 0.072], ["C", 0.1667, 1.0, 0.072], ["C", 0.3333, 0.3333, 0.072], ["C", 0.5, 0.6667, 0.072], ["C", 0.5, 0.1667, 0.072], ["C", 0.6667, 0.5, 0.072], ["C", 0.8333, 0.8333, 0.072], ["C", 0.6667, 1.0, 0.072], ["C", 0.8333, 0.3333, 0.072], ["C", 0.0, 0.6667, 0.072], ["C", 0.0, 0.1667, 0.072], ["Si", 0.1667, 0.5, 0.1154], ["Si", 0.3333, 0.8333, 0.1154], ["Si", 0.1667, 1.0, 0.1154], ["Si", 0.3333, 0.3333, 0.1154], ["Si", 0.5, 0.6667, 0.1154], ["Si", 0.5, 0.1667, 0.1154], ["Si", 0.6667, 0.5, 0.1154], ["Si", 0.8333, 0.8333, 0.1154], ["Si", 0.6667, 1.0, 0.1154], ["Si", 0.8333, 0.3333, 0.1154], ["Si", 0.0, 0.6667, 0.1154], ["Si", 0.0, 0.1667, 0.1154], ["C", 0.1667, 0.6667, 0.1299], ["C", 0.3333, 0.0, 0.1299], ["C", 0.1667, 0.1667, 0.1299], ["C", 0.3333, 0.5, 0.1299], ["C", 0.5, 0.8333, 0.1299], ["C", 0.5, 0.3333, 0.1299], ["C", 0.6667, 0.6667, 0.1299], ["C", 0.8333, 0.0, 0.1299], ["C", 0.6667, 0.1667, 0.1299], ["C", 0.8333, 0.5, 0.1299], ["C", 0.0, 0.8333, 0.1299], ["C", 0.0, 0.3333, 0.1299], ["Si", 0.1667, 0.6667, 0.1731], ["Si", 0.3333, 0.0, 0.1731], ["Si", 0.1667, 0.1667, 0.1731], ["Si", 0.3333, 0.5, 0.1731], ["Si", 0.5, 0.8333, 0.1731], ["Si", 0.5, 0.3333, 0.1731], ["Si", 0.6667, 0.6667, 0.1731], ["Si", 0.8333, 0.0, 0.1731], ["Si", 0.6667, 0.1667, 0.1731], ["Si", 0.8333, 0.5, 0.1731], ["Si", 0.0, 0.8333, 0.1731], ["Si", 0.0, 0.3333, 0.1731], ["C", 1.0, 0.5, 0.1874], ["C", 0.1667, 0.8333, 0.1874], ["C", 0.0, 0.0, 0.1874], ["C", 0.1667, 0.3333, 0.1874], ["C", 0.3333, 0.6667, 0.1874], ["C", 0.3333, 0.1667, 0.1874], ["C", 0.5, 0.5, 0.1874], ["C", 0.6667, 0.8333, 0.1874], ["C", 0.5, 1.0, 0.1874], ["C", 0.6667, 0.3333, 0.1874], ["C", 0.8333, 0.6667, 0.1874], ["C", 0.8333, 0.1667, 0.1874], ["Si", 1.0, 0.5, 0.2308], ["Si", 0.1667, 0.8333, 0.2308], ["Si", 0.0, 0.0, 0.2308], ["Si", 0.1667, 0.3333, 0.2308], ["Si", 0.3333, 0.6667, 0.2308], ["Si", 0.3333, 0.1667, 0.2308], ["Si", 0.5, 0.5, 0.2308], ["Si", 0.6667, 0.8333, 0.2308], ["Si", 0.5, 1.0, 0.2308], ["Si", 0.6667, 0.3333, 0.2308], ["Si", 0.8333, 0.6667, 0.2308], ["Si", 0.8333, 0.1667, 0.2308], ["C", 0.1667, 0.6667, 0.2453], ["C", 0.3333, 0.0, 0.2453], ["C", 0.1667, 0.1667, 0.2453], ["C", 0.3333, 0.5, 0.2453], ["C", 0.5, 0.8333, 0.2453], ["C", 0.5, 0.3333, 0.2453], ["C", 0.6667, 0.6667, 0.2453], ["C", 0.8333, 0.0, 0.2453], ["C", 0.6667, 0.1667, 0.2453], ["C", 0.8333, 0.5, 0.2453], ["C", 0.0, 0.8333, 0.2453], ["C", 0.0, 0.3333, 0.2453], ["H", 0.1667, 0.6667, 0.2698], ["H", 0.3333, 0.0, 0.2698], ["H", 0.1667, 0.1667, 0.2698], ["H", 0.3333, 0.5, 0.2698], ["H", 0.5, 0.8333, 0.2698], ["H", 0.5, 0.3333, 0.2698], ["H", 0.6667, 0.6667, 0.2698], ["H", 0.8333, 0.0, 0.2698], ["H", 0.6667, 0.1667, 0.2698], ["H", 0.8333, 0.5, 0.2698], ["H", 0.0, 0.8333, 0.2698], ["H", 0.0, 0.3333, 0.2698], ["O", 0.3622, 0.4387, 0.7295], ["Zr", 0.6039, 0.5872, 0.8178], ["Zr", 0.2184, 0.2109, 0.9341], ["O", 0.6767, 0.3522, 0.9613], ["O", 0.4906, 0.5925, 0.8682], ["O", 0.6658, 0.8421, 0.6659], ["Zr", 0.5812, 0.0925, 0.7701], ["O", 0.292, 0.7761, 0.831], ["O", 0.8295, 0.6637, 0.9633], ["Zr", 0.3355, 0.8335, 0.9306], ["O", 0.2493, 0.618, 0.7259], ["O", 0.0061, 0.517, 0.6666], ["O", 0.4673, 0.2829, 0.7086], ["O", 0.5382, 0.8605, 0.9051], ["Zr", 0.6587, 0.785, 0.8752], ["O", 0.1679, 0.3205, 0.9631], ["O", 0.1502, 0.2513, 0.7803], ["O", 0.0937, 0.0498, 0.9008], ["Zr", 0.648, 0.0046, 0.6983], ["O", 0.1752, 0.8378, 0.722], ["Zr", 0.9304, 0.1664, 0.7643], ["O", 0.1747, 0.5064, 0.8509], ["Zr", 0.8988, 0.8311, 0.9343], ["O", 0.7484, 0.109, 0.7373], ["O", 0.5052, 0.5125, 0.965], ["O", 0.1489, 0.3133, 0.8993], ["O", 0.3643, 0.4396, 0.8219], ["O", 0.7083, 0.3989, 0.9037], ["Si", 0.1751, 0.6568, 0.8557], ["Zr", 0.43, 0.6444, 0.7437], ["O", 0.9199, 0.997, 0.7984], ["O", 0.0983, 0.9393, 0.8371], ["O", 0.9603, 0.961, 0.6681], ["O", 0.9725, 0.5043, 0.8973], ["O", 0.5346, 0.1314, 0.8154], ["O", 0.7103, 0.6512, 0.9093], ["O", 0.1193, 0.9471, 0.7759], ["O", 0.7084, 0.8543, 0.9622], ["O", 0.3248, 0.6771, 0.6655], ["O", 0.6661, 0.5428, 0.7138], ["Zr", 0.5308, 0.395, 0.7512], ["Zr", 0.6946, 0.0011, 0.9336], ["O", 0.2075, 0.0815, 0.7233], ["Zr", 0.1797, 0.9302, 0.88], ["O", 0.5164, 0.9903, 0.9599], ["Zr", 0.3163, 0.3855, 0.8668], ["Zr", 0.792, 0.7857, 0.6947], ["O", 0.9934, 0.7717, 0.9019], ["O", 0.3333, 0.0085, 0.9094], ["O", 0.3039, 0.6132, 0.7858], ["Zr", 0.8606, 0.3682, 0.9293], ["O", 0.8014, 0.0078, 0.852], ["Zr", 0.9714, 0.1383, 0.8813], ["Si", 0.2819, 0.7536, 0.7935], ["O", 0.4931, 0.0074, 0.6656], ["Zr", 0.1645, 0.4179, 0.8065], ["O", 0.8199, 0.9353, 0.9069], ["Zr", 0.1802, 0.1233, 0.8089], ["Si", 0.1, 0.922, 0.7387], ["O", 0.4115, 0.8812, 0.7748], ["Zr", 0.8458, 0.5813, 0.8796], ["O", 0.1922, 0.8491, 0.6651], ["Si", 0.7698, 0.9624, 0.8159], ["O", 0.971, 0.341, 0.7871], ["O", 0.6062, 0.4064, 0.8348], ["O", 0.1145, 0.702, 0.7857], ["O", 0.1709, 0.3357, 0.6657], ["O", 0.7916, 0.6391, 0.7941], ["O", 0.6591, 0.3516, 0.6657], ["O", 0.6094, 0.805, 0.7214], ["Zr", 0.1668, 0.6667, 0.6916], ["O", 0.7263, 0.0562, 0.7942], ["O", 0.0237, 0.0115, 0.9619], ["O", 0.3084, 0.1572, 0.6643], ["O", 0.5405, 0.5722, 0.7727], ["O", 0.7968, 0.1414, 0.6676], ["O", 0.8257, 0.1779, 0.9629], ["O", 0.6384, 0.2986, 0.7609], ["O", 0.3374, 0.6889, 0.961], ["Zr", 0.5891, 0.4545, 0.9319], ["O", 0.1851, 0.8366, 0.9606], ["O", 0.9914, 0.49, 0.9628], ["O", 0.3498, 0.189, 0.9633], ["O", 0.3418, 0.1915, 0.8469], ["O", 0.8307, 0.1831, 0.9052], ["O", 0.0375, 0.2117, 0.7245], ["O", 0.5015, 0.4845, 0.6654], ["O", 0.4034, 0.3437, 0.9075], ["O", 0.2287, 0.7502, 0.8875], ["Si", 0.5835, 0.4209, 0.6869], ["O", 0.0197, 0.6518, 0.8461], ["O", 0.1067, 0.2273, 0.8419], ["Zr", 0.9871, 0.7618, 0.807], ["Zr", 0.2162, 0.2682, 0.7037], ["O", 0.7838, 0.706, 0.8519], ["O", 0.9322, 0.8549, 0.7297], ["O", 0.8222, 0.6644, 0.6648], ["Si", 0.4848, 0.2457, 0.8228], ["Zr", 0.3402, 0.0295, 0.6954], ["O", 0.4907, 0.03, 0.7229], ["O", 0.6341, 0.7984, 0.8224], ["O", 0.3981, 0.2461, 0.7902]]}, "structure_after_r2scan": {"lattice_angstrom": [[9.228, 5.328, 0.0], [-9.228, 5.328, 0.0], [0.0, 0.0, 43.629]], "sites_fractional": [["Si", 0.9968, 0.4992, 0.628], ["Si", 0.168, 0.8335, 0.6267], ["Si", 0.9998, 0.0033, 0.6318], ["Si", 0.1618, 0.3337, 0.6273], ["Si", 0.3321, 0.6678, 0.6281], ["Si", 0.3252, 0.1644, 0.6263], ["Si", 0.4966, 0.4944, 0.6275], ["Si", 0.6673, 0.8332, 0.6284], ["Si", 0.4978, 0.0021, 0.6265], ["Si", 0.6651, 0.3362, 0.627], ["Si", 0.8323, 0.6678, 0.6277], ["Si", 0.8252, 0.161, 0.6299], ["C", 0.1648, 0.6652, 0.6131], ["C", 0.3316, 0.0003, 0.6126], ["C", 0.1613, 0.1664, 0.6135], ["C", 0.3324, 0.5007, 0.6143], ["C", 0.5004, 0.8345, 0.6142], ["C", 0.4955, 0.3297, 0.6129], ["C", 0.6637, 0.6653, 0.6142], ["C", 0.8325, 0.9994, 0.6147], ["C", 0.6646, 0.1683, 0.6138], ["C", 0.8326, 0.5016, 0.6136], ["C", 0.0005, 0.8355, 0.615], ["C", 0.993, 0.3306, 0.6146], ["Si", 0.1661, 0.6661, 0.5702], ["Si", 0.333, 0.0003, 0.5698], ["Si", 0.1648, 0.166, 0.5704], ["Si", 0.3334, 0.5002, 0.5706], ["Si", 0.5004, 0.8333, 0.5705], ["Si", 0.4992, 0.3324, 0.57], ["Si", 0.6659, 0.6664, 0.5706], ["Si", 0.8337, 0.9999, 0.5712], ["Si", 0.6669, 0.1674, 0.5704], ["Si", 0.8336, 0.5004, 0.5703], ["Si", 0.9998, 0.8339, 0.5711], ["Si", 0.9979, 0.332, 0.5708], ["C", 0.1667, 0.5, 0.5561], ["C", 0.3333, 0.8333, 0.5561], ["C", 0.1667, 1.0, 0.5561], ["C", 0.3333, 0.3333, 0.5561], ["C", 0.5, 0.6667, 0.5561], ["C", 0.5, 0.1667, 0.5561], ["C", 0.6667, 0.5, 0.5561], ["C", 0.8333, 0.8333, 0.5561], ["C", 0.6667, 1.0, 0.5561], ["C", 0.8333, 0.3333, 0.5561], ["C", 0.0, 0.6667, 0.5561], ["C", 0.0, 0.1667, 0.5561], ["Si", 0.1667, 0.5, 0.5127], ["Si", 0.3333, 0.8333, 0.5127], ["Si", 0.1667, 1.0, 0.5127], ["Si", 0.3333, 0.3333, 0.5127], ["Si", 0.5, 0.6667, 0.5127], ["Si", 0.5, 0.1667, 0.5127], ["Si", 0.6667, 0.5, 0.5127], ["Si", 0.8333, 0.8333, 0.5127], ["Si", 0.6667, 1.0, 0.5127], ["Si", 0.8333, 0.3333, 0.5127], ["Si", 0.0, 0.6667, 0.5127], ["Si", 0.0, 0.1667, 0.5127], ["C", 0.1667, 0.6667, 0.4982], ["C", 0.3333, 0.0, 0.4982], ["C", 0.1667, 0.1667, 0.4982], ["C", 0.3333, 0.5, 0.4982], ["C", 0.5, 0.8333, 0.4982], ["C", 0.5, 0.3333, 0.4982], ["C", 0.6667, 0.6667, 0.4982], ["C", 0.8333, 0.0, 0.4982], ["C", 0.6667, 0.1667, 0.4982], ["C", 0.8333, 0.5, 0.4982], ["C", 0.0, 0.8333, 0.4982], ["C", 0.0, 0.3333, 0.4982], ["Si", 0.1667, 0.6667, 0.455], ["Si", 0.3333, 0.0, 0.455], ["Si", 0.1667, 0.1667, 0.455], ["Si", 0.3333, 0.5, 0.455], ["Si", 0.5, 0.8333, 0.455], ["Si", 0.5, 0.3333, 0.455], ["Si", 0.6667, 0.6667, 0.455], ["Si", 0.8333, 0.0, 0.455], ["Si", 0.6667, 0.1667, 0.455], ["Si", 0.8333, 0.5, 0.455], ["Si", 0.0, 0.8333, 0.455], ["Si", 0.0, 0.3333, 0.455], ["C", 1.0, 0.5, 0.4407], ["C", 0.1667, 0.8333, 0.4407], ["C", 0.0, 0.0, 0.4407], ["C", 0.1667, 0.3333, 0.4407], ["C", 0.3333, 0.6667, 0.4407], ["C", 0.3333, 0.1667, 0.4407], ["C", 0.5, 0.5, 0.4407], ["C", 0.6667, 0.8333, 0.4407], ["C", 0.5, 1.0, 0.4407], ["C", 0.6667, 0.3333, 0.4407], ["C", 0.8333, 0.6667, 0.4407], ["C", 0.8333, 0.1667, 0.4407], ["Si", 1.0, 0.5, 0.3973], ["Si", 0.1667, 0.8333, 0.3973], ["Si", 0.0, 0.0, 0.3973], ["Si", 0.1667, 0.3333, 0.3973], ["Si", 0.3333, 0.6667, 0.3973], ["Si", 0.3333, 0.1667, 0.3973], ["Si", 0.5, 0.5, 0.3973], ["Si", 0.6667, 0.8333, 0.3973], ["Si", 0.5, 1.0, 0.3973], ["Si", 0.6667, 0.3333, 0.3973], ["Si", 0.8333, 0.6667, 0.3973], ["Si", 0.8333, 0.1667, 0.3973], ["C", 0.1667, 0.6667, 0.3828], ["C", 0.3333, 0.0, 0.3828], ["C", 0.1667, 0.1667, 0.3828], ["C", 0.3333, 0.5, 0.3828], ["C", 0.5, 0.8333, 0.3828], ["C", 0.5, 0.3333, 0.3828], ["C", 0.6667, 0.6667, 0.3828], ["C", 0.8333, 0.0, 0.3828], ["C", 0.6667, 0.1667, 0.3828], ["C", 0.8333, 0.5, 0.3828], ["C", 0.0, 0.8333, 0.3828], ["C", 0.0, 0.3333, 0.3828], ["H", 0.1667, 0.6667, 0.3583], ["H", 0.3333, 0.0, 0.3583], ["H", 0.1667, 0.1667, 0.3583], ["H", 0.3333, 0.5, 0.3583], ["H", 0.5, 0.8333, 0.3583], ["H", 0.5, 0.3333, 0.3583], ["H", 0.6667, 0.6667, 0.3583], ["H", 0.8333, 0.0, 0.3583], ["H", 0.6667, 0.1667, 0.3583], ["H", 0.8333, 0.5, 0.3583], ["H", 0.0, 0.8333, 0.3583], ["H", 0.0, 0.3333, 0.3583], ["Si", 0.0003, 0.4979, 0.0001], ["Si", 0.1694, 0.8315, 0.9984], ["Si", 0.0052, 0.0013, 0.0005], ["Si", 0.1672, 0.3314, 0.0004], ["Si", 0.3333, 0.6666, 0.9982], ["Si", 0.3393, 0.1712, 0.9999], ["Si", 0.5017, 0.5023, 0.0015], ["Si", 0.6732, 0.8329, 0.0002], ["Si", 0.502, 0.9975, 0.999], ["Si", 0.6685, 0.335, 0.0003], ["Si", 0.8356, 0.6647, 0.0017], ["Si", 0.8344, 0.168, 0.0005], ["C", 0.1675, 0.6656, 0.0138], ["C", 0.3363, 0.0005, 0.0128], ["C", 0.1703, 0.1664, 0.0147], ["C", 0.3331, 0.5005, 0.0138], ["C", 0.5035, 0.832, 0.0133], ["C", 0.5032, 0.3355, 0.0149], ["C", 0.6696, 0.6673, 0.0151], ["C", 0.8375, 0.002, 0.0141], ["C", 0.6662, 0.1661, 0.0139], ["C", 0.8351, 0.4989, 0.015], ["C", 0.0038, 0.8337, 0.014], ["C", 0.0014, 0.3322, 0.0146], ["Si", 0.1665, 0.6665, 0.0572], ["Si", 0.3337, 1.0, 0.057], ["Si", 0.1673, 0.1664, 0.0578], ["Si", 0.3327, 0.5003, 0.0574], ["Si", 0.5004, 0.833, 0.0572], ["Si", 0.5007, 0.3335, 0.058], ["Si", 0.6671, 0.6669, 0.0581], ["Si", 0.8343, 0.0007, 0.0577], ["Si", 0.6661, 0.1664, 0.0576], ["Si", 0.8335, 0.4996, 0.058], ["Si", 0.0011, 0.8335, 0.0575], ["Si", 0.0002, 0.3331, 0.0577], ["C", 0.1667, 0.5, 0.072], ["C", 0.3333, 0.8333, 0.072], ["C", 0.1667, 1.0, 0.072], ["C", 0.3333, 0.3333, 0.072], ["C", 0.5, 0.6667, 0.072], ["C", 0.5, 0.1667, 0.072], ["C", 0.6667, 0.5, 0.072], ["C", 0.8333, 0.8333, 0.072], ["C", 0.6667, 1.0, 0.072], ["C", 0.8333, 0.3333, 0.072], ["C", 0.0, 0.6667, 0.072], ["C", 0.0, 0.1667, 0.072], ["Si", 0.1667, 0.5, 0.1154], ["Si", 0.3333, 0.8333, 0.1154], ["Si", 0.1667, 1.0, 0.1154], ["Si", 0.3333, 0.3333, 0.1154], ["Si", 0.5, 0.6667, 0.1154], ["Si", 0.5, 0.1667, 0.1154], ["Si", 0.6667, 0.5, 0.1154], ["Si", 0.8333, 0.8333, 0.1154], ["Si", 0.6667, 1.0, 0.1154], ["Si", 0.8333, 0.3333, 0.1154], ["Si", 0.0, 0.6667, 0.1154], ["Si", 0.0, 0.1667, 0.1154], ["C", 0.1667, 0.6667, 0.1299], ["C", 0.3333, 0.0, 0.1299], ["C", 0.1667, 0.1667, 0.1299], ["C", 0.3333, 0.5, 0.1299], ["C", 0.5, 0.8333, 0.1299], ["C", 0.5, 0.3333, 0.1299], ["C", 0.6667, 0.6667, 0.1299], ["C", 0.8333, 0.0, 0.1299], ["C", 0.6667, 0.1667, 0.1299], ["C", 0.8333, 0.5, 0.1299], ["C", 0.0, 0.8333, 0.1299], ["C", 0.0, 0.3333, 0.1299], ["Si", 0.1667, 0.6667, 0.1731], ["Si", 0.3333, 0.0, 0.1731], ["Si", 0.1667, 0.1667, 0.1731], ["Si", 0.3333, 0.5, 0.1731], ["Si", 0.5, 0.8333, 0.1731], ["Si", 0.5, 0.3333, 0.1731], ["Si", 0.6667, 0.6667, 0.1731], ["Si", 0.8333, 0.0, 0.1731], ["Si", 0.6667, 0.1667, 0.1731], ["Si", 0.8333, 0.5, 0.1731], ["Si", 0.0, 0.8333, 0.1731], ["Si", 0.0, 0.3333, 0.1731], ["C", 1.0, 0.5, 0.1874], ["C", 0.1667, 0.8333, 0.1874], ["C", 0.0, 0.0, 0.1874], ["C", 0.1667, 0.3333, 0.1874], ["C", 0.3333, 0.6667, 0.1874], ["C", 0.3333, 0.1667, 0.1874], ["C", 0.5, 0.5, 0.1874], ["C", 0.6667, 0.8333, 0.1874], ["C", 0.5, 1.0, 0.1874], ["C", 0.6667, 0.3333, 0.1874], ["C", 0.8333, 0.6667, 0.1874], ["C", 0.8333, 0.1667, 0.1874], ["Si", 1.0, 0.5, 0.2308], ["Si", 0.1667, 0.8333, 0.2308], ["Si", 0.0, 0.0, 0.2308], ["Si", 0.1667, 0.3333, 0.2308], ["Si", 0.3333, 0.6667, 0.2308], ["Si", 0.3333, 0.1667, 0.2308], ["Si", 0.5, 0.5, 0.2308], ["Si", 0.6667, 0.8333, 0.2308], ["Si", 0.5, 1.0, 0.2308], ["Si", 0.6667, 0.3333, 0.2308], ["Si", 0.8333, 0.6667, 0.2308], ["Si", 0.8333, 0.1667, 0.2308], ["C", 0.1667, 0.6667, 0.2453], ["C", 0.3333, 0.0, 0.2453], ["C", 0.1667, 0.1667, 0.2453], ["C", 0.3333, 0.5, 0.2453], ["C", 0.5, 0.8333, 0.2453], ["C", 0.5, 0.3333, 0.2453], ["C", 0.6667, 0.6667, 0.2453], ["C", 0.8333, 0.0, 0.2453], ["C", 0.6667, 0.1667, 0.2453], ["C", 0.8333, 0.5, 0.2453], ["C", 0.0, 0.8333, 0.2453], ["C", 0.0, 0.3333, 0.2453], ["H", 0.1667, 0.6667, 0.2698], ["H", 0.3333, 0.0, 0.2698], ["H", 0.1667, 0.1667, 0.2698], ["H", 0.3333, 0.5, 0.2698], ["H", 0.5, 0.8333, 0.2698], ["H", 0.5, 0.3333, 0.2698], ["H", 0.6667, 0.6667, 0.2698], ["H", 0.8333, 0.0, 0.2698], ["H", 0.6667, 0.1667, 0.2698], ["H", 0.8333, 0.5, 0.2698], ["H", 0.0, 0.8333, 0.2698], ["H", 0.0, 0.3333, 0.2698], ["O", 0.314, 0.3731, 0.7253], ["Zr", 0.5774, 0.5163, 0.8155], ["Zr", 0.1911, 0.1886, 0.9348], ["O", 0.6692, 0.3405, 0.962], ["O", 0.4349, 0.5978, 0.8827], ["O", 0.6723, 0.8357, 0.667], ["Zr", 0.5438, 0.0256, 0.7674], ["O", 0.261, 0.7256, 0.8262], ["O", 0.8368, 0.6641, 0.9643], ["Zr", 0.3234, 0.8205, 0.9303], ["O", 0.232, 0.5835, 0.7251], ["O", 0.0004, 0.5093, 0.6656], ["O", 0.4716, 0.2522, 0.7066], ["O", 0.5145, 0.8617, 0.9067], ["Zr", 0.6349, 0.7408, 0.8758], ["O", 0.1611, 0.3143, 0.9631], ["O", 0.1174, 0.2035, 0.7828], ["O", 0.0686, 0.026, 0.9006], ["Zr", 0.6403, 0.9876, 0.6951], ["O", 0.1572, 0.8134, 0.7205], ["Zr", 0.8961, 0.1202, 0.7654], ["O", 0.1499, 0.4764, 0.8534], ["Zr", 0.8826, 0.815, 0.9339], ["O", 0.7229, 0.0763, 0.7369], ["O", 0.5081, 0.5069, 0.9643], ["O", 0.1069, 0.2814, 0.9027], ["O", 0.3538, 0.4129, 0.8311], ["O", 0.6974, 0.3796, 0.9049], ["Si", 0.1538, 0.6301, 0.8545], ["Zr", 0.4018, 0.5865, 0.7414], ["O", 0.8916, 0.9507, 0.7989], ["O", 0.0396, 0.8677, 0.8376], ["O", 0.0021, 0.0084, 0.6695], ["O", 0.9636, 0.4832, 0.8994], ["O", 0.4824, 0.0463, 0.8116], ["O", 0.6934, 0.6286, 0.9123], ["O", 0.0934, 0.8999, 0.7758], ["O", 0.6995, 0.8439, 0.9623], ["O", 0.3259, 0.6733, 0.6656], ["O", 0.6449, 0.5215, 0.7138], ["Zr", 0.4429, 0.2992, 0.7511], ["Zr", 0.6755, 0.9844, 0.9339], ["O", 0.2045, 0.063, 0.7259], ["Zr", 0.174, 0.9264, 0.8786], ["O", 0.5056, 0.9833, 0.9604], ["Zr", 0.2842, 0.3996, 0.8734], ["Zr", 0.753, 0.7385, 0.6997], ["O", 0.9767, 0.756, 0.9012], ["O", 0.3125, 0.9924, 0.911], ["O", 0.2662, 0.5398, 0.7851], ["Zr", 0.849, 0.3471, 0.9314], ["O", 0.768, 0.962, 0.8513], ["Zr", 0.9394, 0.1053, 0.8812], ["Si", 0.2553, 0.6873, 0.7891], ["O", 0.4914, 0.0026, 0.6648], ["Zr", 0.1267, 0.3614, 0.8091], ["O", 0.7921, 0.9078, 0.9059], ["Zr", 0.1276, 0.0575, 0.8111], ["Si", 0.0862, 0.8972, 0.7379], ["O", 0.3951, 0.8011, 0.7703], ["Zr", 0.8401, 0.5613, 0.8821], ["O", 0.1923, 0.8388, 0.6645], ["Si", 0.7359, 0.9059, 0.8156], ["O", 0.9375, 0.2917, 0.7905], ["O", 0.5592, 0.3255, 0.83], ["O", 0.0913, 0.6465, 0.7804], ["O", 0.1541, 0.3311, 0.6645], ["O", 0.7722, 0.5859, 0.7937], ["O", 0.6622, 0.3507, 0.6645], ["O", 0.5832, 0.7564, 0.7218], ["Zr", 0.1605, 0.6487, 0.6912], ["O", 0.6913, 0.9927, 0.7921], ["O", 0.015, 0.0024, 0.9615], ["O", 0.3064, 0.1479, 0.6639], ["O", 0.4962, 0.4913, 0.772], ["O", 0.7889, 0.1349, 0.667], ["O", 0.8188, 0.1662, 0.9626], ["O", 0.5687, 0.2234, 0.7617], ["O", 0.3313, 0.6806, 0.9608], ["Zr", 0.5598, 0.4172, 0.9319], ["O", 0.1793, 0.8301, 0.9611], ["O", 0.9828, 0.4787, 0.9631], ["O", 0.3488, 0.1941, 0.9623], ["O", 0.2984, 0.0892, 0.846], ["O", 0.8048, 0.1593, 0.9044], ["O", 0.9947, 0.1651, 0.7256], ["O", 0.4941, 0.4692, 0.6652], ["O", 0.3733, 0.3216, 0.9069], ["O", 0.2134, 0.7413, 0.8835], ["Si", 0.5726, 0.4004, 0.6867], ["O", 0.9892, 0.5989, 0.8446], ["O", 0.0776, 0.1885, 0.8431], ["Zr", 0.9701, 0.7049, 0.8042], ["Zr", 0.1504, 0.2054, 0.6978], ["O", 0.7112, 0.6166, 0.8549], ["O", 0.9181, 0.8393, 0.7298], ["O", 0.8248, 0.6724, 0.6652], ["Si", 0.438, 0.1623, 0.8209], ["Zr", 0.3314, 0.0107, 0.6938], ["O", 0.4653, 0.98, 0.7213], ["O", 0.611, 0.7384, 0.8227], ["O", 0.3373, 0.1722, 0.7921]]}, "definitions": "The barrier for holes is the channel's valence edge less the insulator's, and that for electrons is the insulator's conduction edge less the channel's. By our own rule, the glass's valence edge passes over one filled level for every 20 anions, which in oxides usually puts it 0.2 to 0.7 eV under the highest, and with nitrogen can put it further. Its conduction edge passes over up to as many empty levels that are spread over fewer than ten atoms.", "run_times": ["r²SCAN and HSE06 on the channel's crystal (8 atoms): 8 s on 16 vCPUs (Intel Xeon).", "melt, quench and vibrations of the glass with PET-MAD, 6 runs (105 atoms): 1,976 to 2,163 s each on 4 vCPUs (AMD EPYC).", "r²SCAN relaxation of the glass in the DFT code, 6 runs (105 atoms): 172 to 545 s each on 16 vCPUs (AMD EPYC, Intel Xeon).", "levels of the glass in the DFT code, once with HSE06 and twice with dielectric-dependent PBE0, 6 runs (105 atoms): 219 to 463 s each on 16 vCPUs (AMD EPYC, Intel Xeon).", "melt and quench of the insulator on the channel with PET-MAD, 10 runs (270 atoms): 1,200 to 1,370 s each on 16 vCPUs (AMD EPYC).", "r²SCAN relaxation of the stack in the DFT code, 10 runs (366 atoms): 164 to 608 s each on 16 vCPUs (AMD EPYC, Intel Xeon)."]}